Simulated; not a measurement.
{"formula": "ZrNbB4", "space_group": "P6/mmm", "property": "electric field gradients and quadrupole couplings", "method": {"name": "r²SCAN", "program": "dft", "known_error": "In our tests on 74 crystals, 83 quadrupole couplings of various elements lay typically 10% from the measured ones, and within 25% four times in five, though small ones can be far off."}, "notes": ["The gradients are for atoms at rest. Vzz is the tensor's principal value of largest size. A coupling is the size of eQVzz/h, for the isotope's tabulated quadrupole moment Q (Stone, IAEA, INDC(NDS)-0833, 2021)."], "caution": "Some of these results are doubtful; see the notes after them.", "structure": {"cell": {"a": 3.133, "c": 6.862}, "sites": [["Zr", "1a", 0, 0, 0], ["Nb", "1b", 0, 0, 0.5], ["B", "4h", "1/3", "2/3", 0.2584]], "relaxed_in": "r²SCAN", "starting_structure": "a calculated one from the Materials Project"}, "values": {"sites": {"Zr": {"Vzz_1e21_V_per_m2": 4.8, "asymmetry": 0.0, "isotope": "91Zr", "quadrupole_coupling_size_MHz": 20.4, "highest_NQR_line_MHz": 6.13}, "Nb": {"Vzz_1e21_V_per_m2": 2.48, "asymmetry": 0.0, "isotope": "93Nb", "quadrupole_coupling_size_MHz": 19.2, "highest_NQR_line_MHz": 3.2}, "B": {"Vzz_1e21_V_per_m2": 0.05, "asymmetry": 0.0, "Vzz_axis": "along c", "isotope": "11B", "quadrupole_coupling_size_MHz": 0.049, "highest_NQR_line_MHz": 0.024}}}, "ground_state": {"method": "r²SCAN", "program": "dft", "energy_above_hull_meV_per_atom": 0, "magnetic_order": "none"}, "notes_on_the_results": {"notes": ["By Löwdin's projections, B's p orbital along the axis of Vzz holds 0.91 electrons, and the two across it 0.84 each on average. These counts move charge from anions to cations, so they compare only between sites with like neighbours, and to about 0.03 electron. So small an imbalance says little about the gradient.", "At Zr and Nb, a coarser mesh of k-points may change the gradient by up to a quarter, or by 0.04 × 10²¹ V/m² where it is small."]}, "run_times": {"this_property": ["r²SCAN single point with electric field gradients, 2 runs (6 atoms): 12 s (4,000 k-points) and 20 s (8,112 k-points) on 4 vCPUs (AMD EPYC).", "r²SCAN single point (6 atoms, 1,792 k-points): 10 s on 4 vCPUs (AMD EPYC).", "Together these used 2.8 vCPU-minutes."]}}